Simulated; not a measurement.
{"formula": "C14H16N2O8Zn", "space_group": "P-1", "property": "relaxed structure and formation energy", "method": {"name": "r²SCAN+rVV10", "program": "dft", "known_error": "On molecular and organic crystals with hydrogen in our tests, none with a Hubbard U, it put 14 formation energies 0.1 eV per atom below their measured enthalpies, and made volumes 5% too small, on average. Its competing phases and elements may have used one too. Put on one zero, their energies agreed within 0.13 meV per atom in nine of ten, but about one magnetic run in fifty ended in another state."}, "notes": ["The hull is built from a list of measured and predicted phases of these elements, in the same method. Most of those were relaxed by a learned potential and then loosely by DFT, which in a few left the potential's cell as it was.", "The formation energy leaves out zero-point energy, which matters with so much hydrogen.", "An organic compound can lie far above the hull and still keep, since its bonds change only over high barriers.", "The groups are judged by their atoms' distances, and leave out bonds to metals.", "A label such as H1 counts that element's sites, in the structure's order.", "The formation energy is relative to N₂ molecules, H₂ molecules, hcp Zn, graphite and O₂ molecules.", "Our list of phases has no other structure of this formula, so none was compared.", "The gap in r²SCAN+rVV10 is typically 20 to 30% too narrow, by our tests."], "values": {"formation_energy_eV_per_atom": -0.435, "energy_above_hull_meV_per_atom": 235, "cohesive_energy_eV_per_atom": 4.81, "band_gap_eV": 2.04, "gap_is_direct": false, "least_direct_gap_eV": 2.17, "density_g_per_cm3": 1.92, "volume_Å3_per_atom": 8.55, "magnetic_order": "none", "covalent_groups_of_non_metals_per_formula_unit": {"C10H8N2O2": 1, "C4H4O4": 1, "H2O": 2}, "dimensions_of_bonding": 2, "is_polar": false, "nearest_neighbours_Å": {"H–O": 0.98, "H–C": 1.08, "C–O": 1.25, "N–O": 1.32, "C–C": 1.37, "Zn–O": 2.03}, "neighbours": {"N": "1 O at 1.32 Å and 2 C at 1.35 Å", "H1, H2, H3, H4, H6 and H8": "1 C at 1.08 to 1.10 Å", "H5 and H7": "1 O at 0.98 to 1.00 Å, facing 1 O at 1.66 to 1.74 Å (O–H···O 163 to 168°)", "Zn": "6 O (2 at 2.03, 2 at 2.10 and 2 at 2.16 Å) [ZnO₆ octahedron]", "C1": "3 C (2 at 1.40 and 1 at 1.47 Å)", "C2": "2 O at 1.25 and 1.27 Å (125° apart) and 1 C at 1.52 Å", "C3": "2 H at 1.09 and 1.10 Å (105° apart) and 2 C at 1.51 and 1.52 Å (C–C–C 115°)", "C4 and C7": "1 H at 1.08 to 1.09 Å, 1 N at 1.35 Å and 1 C at 1.37 to 1.38 Å (N–C–C 120°)", "C5 and C6": "1 H at 1.08 Å and 2 C at 1.37 to 1.40 Å (C–C–C 121°)", "O1": "1 C at 1.27 Å and 1 Zn at 2.03 Å (C–O–Zn 129°)", "O2": "1 N at 1.32 Å and 1 Zn at 2.16 Å (N–O–Zn 115°)", "O3": "1 C at 1.25 Å", "O4": "2 H at 0.98 and 1.00 Å (110° apart) and 1 Zn at 2.10 Å"}, "lowest_mixture_of_other_formulas": [{"formula": "(NH4)2CO3·H2O", "space_group": "Pnma", "share_of_atoms": 0.415, "formation_energy_eV_per_atom": -0.855, "structure_is_from": "OQMD"}, {"formula": "C", "share_of_atoms": 0.317}, {"formula": "H2O", "space_group": "R-3", "share_of_atoms": 0.22, "formation_energy_eV_per_atom": -1.067, "structure_is_from": "the Materials Project"}, {"formula": "ZnO", "space_group": "P6_3mc", "share_of_atoms": 0.049, "formation_energy_eV_per_atom": -1.665, "structure_is_from": "the Materials Project"}], "energy_above_that_mixture_meV_per_atom": 235}, "measured": ["Measured at 223 K: a = 5.402 Å, b = 7.371 Å, c = 9.823 Å, α = 86.41°, β = 84.11° and γ = 72.99° (Ang and Sun, Crystal Growth & Design, 2005; COD 4505051). The relaxed volume is 5.8% smaller. In the measured cell, the relaxed fractional coordinates put every atom but H within 0.11 Å of its measured place, and every H within 0.24 Å. A measured place of H is often rough, above all where it was found with X-rays, which hardly see H and put it too near the atom that it is bonded to.", "Measured: volume 9.07 Å³/atom (223 K, diffraction)."], "structure": {"cell": {"a": 5.315, "b": 7.014, "c": 9.787, "alpha": 88.05, "beta": 84.94, "gamma": 74.6}, "sites": [["N", "2i", 0.1411, 0.3222, 0.8315], ["H", "2i", 0.18, 0.8236, 0.4227], ["H", "2i", 0.2539, 0.0479, 0.4398], ["H", "2i", 0.2321, 0.5271, 0.098], ["H", "2i", 0.3473, 0.3842, 0.327], ["H", "2i", 0.3564, 0.794, 0.8485], ["H", "2i", 0.4363, 0.3058, 0.5163], ["H", "2i", 0.5134, 0.7945, 0.9825], ["H", "2i", 0.5146, 0.1797, 0.7547], ["Zn", "1a", 0, 0, 0], ["C", "2i", 0.0322, 0.4687, 0.57], ["C", "2i", 0.0403, 0.944, 0.6955], ["C", "2i", 0.09, 0.9816, 0.4351], ["C", "2i", 0.0959, 0.5539, 0.1883], ["C", "2i", 0.1528, 0.4797, 0.3169], ["C", "2i", 0.2803, 0.3504, 0.5972], ["C", "2i", 0.331, 0.2786, 0.7273], ["O", "2i", 0.1042, 1.0025, 0.1943], ["O", "2i", 0.1836, 0.2372, 0.9523], ["O", "2i", 0.2728, 0.8404, 0.6887], ["O", "2i", 0.3487, 0.782, 0.9503]], "relaxed_in": "r²SCAN+rVV10", "before_relaxation": {"source": "a measured one from the Crystallography Open Database", "space_group": "P-1", "cell": {"a": 5.402, "b": 7.371, "c": 9.823, "alpha": 86.41, "beta": 84.11, "gamma": 72.99}, "sites": [["N", "2i", 0.1313, 0.3176, 0.8321], ["H", "2i", 0.164, 0.85, 0.425], ["H", "2i", 0.212, 0.046, 0.436], ["H", "2i", 0.2289, 0.5233, 0.1144], ["H", "2i", 0.3181, 0.3981, 0.3307], ["H", "2i", 0.36, 0.8, 0.87], ["H", "2i", 0.4066, 0.3151, 0.5273], ["H", "2i", 0.484, 0.799, 0.975], ["H", "2i", 0.4852, 0.1921, 0.7457], ["Zn", "1a", 0, 0, 0], ["C", "2i", 0.0292, 0.4662, 0.5706], ["C", "2i", 0.0426, 0.9467, 0.6956], ["C", "2i", 0.089, 0.9813, 0.4344], ["C", "2i", 0.1022, 0.5586, 0.1885], ["C", "2i", 0.1548, 0.4842, 0.3175], ["C", "2i", 0.273, 0.3463, 0.5986], ["C", "2i", 0.3204, 0.2732, 0.7288], ["O", "2i", 0.0965, 0.9947, 0.1947], ["O", "2i", 0.172, 0.2339, 0.955], ["O", "2i", 0.2697, 0.841, 0.6885], ["O", "2i", 0.357, 0.793, 0.952]]}}, "notes_on_the_results": {"notes": ["DFT reaches this structure both by itself and after a learned potential has taken the relaxation's first steps. No distortion of lower symmetry was looked for, except any that an order of spins or orbitals brings, so the crystal may be unstable against one.", "Its volume ends 6% smaller than in the measured structure from which it began. The calculation leaves out thermal and zero-point expansion.", "The strongest bonds, judged by their lengths, form layers, and the shortest contact between those is H–O at 1.74 Å. Between atoms other than H it is O–O at 2.71 Å.", "No moments survive from a start with parallel spins.", "The band gap is indirect, from the zone-boundary point k = (0.5, 0, 0) to the zone-boundary point k = (0.5, 0, 0.5). The least direct gap lies at the zone-boundary point k = (0.5, 0, 0). Here k is in the reciprocal axes of the conventional cell."]}, "run_times": {"relaxation_and_ground_state": ["The learned potential PET-MAD, first guess at the structure, which DFT may not use (41 atoms): 15 s on 4 vCPUs (Intel Xeon).", "r²SCAN+rVV10 single point, 2 runs (41 atoms, 30 k-points, spin-polarised): 14 s each on 16 vCPUs (AMD EPYC).", "r²SCAN+rVV10 relaxation, 5 runs (41 atoms): from 10 s (30 k-points, 2 steps) to 30 s (30 k-points, 12 steps) on 16 vCPUs (AMD EPYC), summing to 86 s.", "r²SCAN+rVV10 single point with band energies, 3 runs (41 atoms, 30 k-points): from 7 s (bands at 15 k-points) to 17 s (bands at 60 k-points) on 16 vCPUs, summing to 39 s.", "Together these used 42 vCPU-minutes."]}}